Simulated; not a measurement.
{"formula": "LaPdCuP2", "space_group": "I-4m2", "property": "plasma frequency and Fermi velocity", "method": {"name": "r²SCAN", "program": "The DFT code and BoltzTraP2 26.3.1", "known_error": "In our tests on 28 metals, its plasma frequencies missed the measured ones by 13% in the median and were mostly too high, most of all in the magnets Fe and FeSn, at 1.7 and 2.6 times the measured."}, "notes": ["BoltzTraP2 interpolated the bands from 264 irreducible k-points. The sums over the Fermi surface are at 300 K, without spin–orbit coupling. The plasma frequency is Drude's, unscreened. All electrons are taken to have one mean free path λ, which isn't calculated. Correlations that make electrons heavier are left out."], "structure": {"cell": {"a": 4.152, "c": 9.921}, "sites": [["La", "2a", 0, 0, 0], ["Pd", "2c", 0, 0.5, 0.25], ["Cu", "2d", 0, 0.5, 0.75], ["P", "4e", 0, 0, 0.3833]], "relaxed_in": "r²SCAN", "starting_structure": "a calculated one from the Alexandria database"}, "values": {"plasma_frequency_eV": 3.2, "rms_fermi_velocity_1e5_m_per_s": 4.46, "resistivity_times_mean_free_path_1e-16_ohm_m2": 25.5, "lowest_plasma_frequency_eV": 3.14, "highest_plasma_frequency_eV": 3.23, "resistivity_times_mean_free_path_along_best_axis_1e-16_ohm_m2": 22.7, "resistivity_times_mean_free_path_along_worst_axis_1e-16_ohm_m2": 27.2}, "ground_state": {"method": "r²SCAN", "program": "dft", "energy_above_hull_meV_per_atom": 42, "magnetic_order": "none"}, "notes_on_the_results": {"notes": ["The plasma frequency is 3.23 eV in the ab plane and 3.14 along c, with a root mean square of 3.20. On their own k-mesh, these sums have 0.34 states per eV and atom at the Fermi level.", "The resistivity times λ is 27.2 × 10⁻¹⁶ Ω m² in the ab plane and 22.7 along c, with a harmonic mean of 25.5."]}, "run_times": {"this_property": ["r²SCAN single point with band energies, 3 runs (5 atoms, 512 k-points): from 14 s (bands at 89 k-points) to 28 s (bands at 320 k-points) on 4 vCPUs (AMD EPYC), summing to 64 s.", "BoltzTraP2, band interpolation and Boltzmann transport, 2 runs (5 atoms, 3 bands): 6 s (89 irreducible k-points) and 7 s (264 irreducible k-points) on 4 vCPUs (Intel Xeon).", "Together these used 5.1 vCPU-minutes."]}}